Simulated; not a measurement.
{"formula": "FeOF", "space_group": "I4_1/a", "property": "refractive index and optical absorption", "method": {"name": "r²SCAN+U by independent particles, moved to HSE06's gap, without excitons, local fields, phonons or spin–orbit coupling", "program": "dft", "known_error": "We have no test on magnets, and in our tests on 54 other crystals with direct gaps over 1.2 eV, it missed the refractive index measured below the gap by 3% on average."}, "notes": ["In a magnet one shift for all transitions is crude, and those within an ion's own shell, which colour many such crystals, are missing.", "The onsets share the error of HSE06's gap. In our tests on 44 magnetic insulators of 3d metals, HSE06 missed the measured gap, mostly an edge of absorption, by 0.7 eV on average, and was usually too wide.", "Coordinates of k are in the reciprocal axes of the conventional cell.", "The remaining notes are on the crystal's structure and ground state.", "In our tests on oxides, the gap in r²SCAN with a U missed measured ones by 0.5 eV on average, and was about as often too wide as too narrow.", "r²SCAN+U can choose the wrong magnetic order, or give one to a crystal that really has none."], "caution": "The crystal's structure or ground state is in some doubt; see the notes after the results.", "structure": {"origin_choice": 2, "cell": {"a": 9.38, "c": 6.074}, "sites": [["Fe", "16f", 0.0116, 0.0143, 0.2333], ["O", "16f", 0.0958, 0.4017, 0.9955], ["F", "16f", 0.099, 0.4032, 0.504]], "relaxed_in": "r²SCAN+U (U = 2.5 eV on Fe)", "starting_structure": "a calculated one from the Materials Project"}, "values": {"refractive_index_at_long_wavelengths": 1.98, "electronic_permittivity": 3.92, "refractive_index_at_589_nm": 2.06, "refractive_index_at_589_nm_by_polarisation": {"across c": 2.06, "along c": 2.07}, "birefringence_at_long_wavelengths": 0.017, "birefringence_at_589_nm": 0.011, "abbe_number": 16, "onset_of_direct_absorption_at_1_per_μm_eV": 3.89, "onset_above_band_gap_eV": 0.23, "onset_of_direct_absorption_at_10_per_μm_eV": 4.02, "direct_absorption_at_589_nm_per_μm": 0, "efficiency_of_an_ideal_solar_cell_0.5_μm_thick_by_direct_absorption_percent": 0.2}, "ground_state": {"method": "r²SCAN+U", "program": "dft", "energy_above_hull_meV_per_atom": 10, "magnetic_order": "antiferromagnetic"}, "notes_on_the_results": {"notes": ["Every transition is moved up by 1.03 eV, which makes the least direct gap 3.74 eV, as in HSE06. The band gap in HSE06 is 3.67 eV, and without phonons nothing is absorbed between the two.", "The transition across r²SCAN+U's least direct gap, at the zone-boundary point k = (1, 0, 0), is weak: its Kane energy 2|p|²/m is 0.05 eV, as a mean over polarisations (0.08 across c and 0.00 along c). That is summed over the 2 transitions within about 0.03 eV of the lowest. The first transition at that point whose mean Kane energy is 1 eV or more lies 0.63 eV higher.", "The polarisations' onsets lie close together: their spread, from where one reaches 1 per μm to where all do, is 0.05 eV.", "Up to 11 eV, the mean ε₂, smoothed by 0.1 eV, has peaks of 4.2 at 4.3 eV, 5.1 at 5.9 eV and 3.4 at 7.2 eV.", "The remaining notes are on the crystal's structure and ground state.", "Another structure of this formula, one from the Materials Project in space group P4_2/m, lies 8 meV per atom below the crystal."]}, "run_times": {"this_property": ["HSE06 single point with band energies (24 atoms, 45 k-points, bands at 3 k-points, spin-polarised): 89 s on 16 vCPUs (Intel Xeon).", "r²SCAN+U single point with independent-particle optics (24 atoms, 160 k-points, 80-point k-mesh for the optics, 219 bands, k·p interpolation between the k-points, spin-polarised): 91 s on 16 vCPUs (Intel Xeon).", "r²SCAN+U single point with independent-particle optics (24 atoms, 160 k-points, 1 k-point for the optics, 76 empty bands, spin-polarised): 92 s on 16 vCPUs (Intel Xeon).", "Together these used 73 vCPU-minutes."]}}